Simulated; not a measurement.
{"formula": "LiZnNbO4", "space_group": "P4_322", "property": "relaxed structure and ground state", "method": {"name": "PBE", "program": "dft", "in_general": "The crystal is relaxed with density functional theory in a plane-wave PAW code, using PBE, a GGA functional, with spin. DFT starts from a learned potential's guess (PET-MAD or PET-OMat) where that lies near the starting structure, and from the starting structure too where the guess goes far. A few collinear magnetic orders are tried wherever a moment survives, and the relaxation keeps the starting symmetry unless such an order lowers it. All this is at 0 K, for perfectly ordered crystals, without zero-point energy, spin–orbit coupling, a Hubbard U or long-range dispersion forces."}, "structure": {"cell": {"a": 6.136, "c": 8.464}, "sites": [["Li", "4a", 0, 0.2175, 0], ["Zn", "4c", 0.2587, 0.2587, 0.625], ["Nb", "4b", 0.5, 0.2144, 0], ["O", "8d", 0.0186, 0.2644, 0.2538], ["O", "8d", 0.2666, 0.483, 0.0175]], "relaxed_in": "PBE", "starting_structure": "a measured one from the Crystallography Open Database", "before_relaxation": {"space_group": "P4_322", "cell": {"a": 6.08, "c": 8.399}, "sites": [["Li", "4a", 0, 0.2254, 0], ["Zn", "4c", 0.2619, 0.2619, 0.625], ["Nb", "4b", 0.5, 0.2156, 0], ["O", "8d", 0.0186, 0.2637, 0.2549], ["O", "8d", 0.2679, 0.4794, 0.0172]]}}, "values": {"volume_Å3_per_atom": 11.38, "density_g_per_cm3": 4.78, "formation_energy_eV_per_atom": -2.243, "band_gap_eV": 2.91, "least_direct_gap_eV": 3.01, "magnetic_order": "none"}, "measured": ["Measured at an unlisted temperature: a = 6.080 Å and c = 8.399 Å (Marin et al., Journal of Solid State Chemistry 113, 413, 1994; COD 1544336). The relaxed volume is 2.6% larger. In the measured cell, the relaxed fractional coordinates put every atom within 0.05 Å of its measured place."], "notes_on_the_results": {"notes": ["Relaxed LiZnNbO₄: space group P4_322, 28 atoms in the primitive cell, 11.38 Å³ per atom, 4.78 g/cm³", "Neighbours: Li has 6 O (2 at 2.03, 2 at 2.17 and 2 at 2.31 Å) [LiO₆ octahedron, uneven bonds, angles 79 to 106°]. Zn has 4 O at 1.99 Å [ZnO₄ tetrahedron]. Nb has 6 O (2 at 1.88, 2 at 2.00 and 2 at 2.19 Å) [NbO₆ octahedron, uneven bonds, angles 77 to 101°]. O1 has 1 Nb at 1.88 Å, 1 Zn at 1.99 Å and 2 Li at 2.03 and 2.17 Å. O2 has 1 Zn at 1.99 Å, 2 Nb at 2.00 and 2.19 Å and 1 Li at 2.31 Å. The shortest Li–Li distance is 2.84 Å, Li–Nb 3.04 Å, Nb–Nb 3.26 Å, Zn–Nb 3.43 Å, Li–Zn 3.49 Å and Zn–Zn 3.64 Å.", "Formation energy: −2.243 eV per atom, from bcc Li (space group Im-3m), hcp Zn (space group P6_3/mmc), bcc Nb (space group Im-3m) and O₂ molecules.", "Magnetism: no moments survive from a start with parallel spins.", "Band gap (PBE): 2.91 eV, indirect, from M to Γ. The least direct gap is 3.01 eV, at Γ."]}, "run_times": {"this_calculation": ["The learned potential PET-MAD, first guess at the structure, which DFT may not use (28 atoms): 12 s on 4 vCPUs (Intel Xeon).", "PBE single point, 2 runs (28 atoms): 13 s (36 k-points, spin-polarised) and 14 s (108 k-points) on 4 vCPUs (AMD EPYC).", "PBE relaxation (28 atoms, 36 k-points, 8 steps): 19 s on 4 vCPUs (AMD EPYC).", "PBE single point with band energies (28 atoms, 36 k-points, bands at 64 k-points): 14 s on 16 vCPUs (Intel Xeon).", "PBE single point with band energies (28 atoms, 36 k-points, bands at 22 k-points): 28 s on 4 vCPUs (AMD EPYC).", "Together these used 9.5 vCPU-minutes."]}}